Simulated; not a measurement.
{"formula": "SrIr2Sn2", "space_group": "I4/mmm", "property": "plasma frequency and Fermi velocity", "method": {"name": "r²SCAN", "program": "The DFT code and BoltzTraP2 26.3.1", "known_error": "In our tests on 28 metals, its plasma frequencies missed the measured ones by 13% in the median and were mostly too high, most of all in the magnets Fe and FeSn, at 1.7 and 2.6 times the measured."}, "notes": ["BoltzTraP2 interpolated the bands from 180 irreducible k-points. The sums over the Fermi surface are at 300 K, without spin–orbit coupling. The plasma frequency is Drude's, unscreened. All electrons are taken to have one mean free path λ, which isn't calculated. Correlations that make electrons heavier are left out."], "values": {"plasma_frequency_eV": 3.89, "rms_fermi_velocity_1e5_m_per_s": 6.86, "resistivity_times_mean_free_path_1e-16_ohm_m2": 23.2, "lowest_plasma_frequency_eV": 3.32, "highest_plasma_frequency_eV": 4.82, "resistivity_times_mean_free_path_along_best_axis_1e-16_ohm_m2": 17.1, "resistivity_times_mean_free_path_along_worst_axis_1e-16_ohm_m2": 28.4}, "structure": {"cell": {"a": 4.428, "c": 11.51}, "sites": [["Sr", "2a", 0, 0, 0], ["Ir", "4d", 0, 0.5, 0.25], ["Sn", "4e", 0, 0, 0.3703]], "relaxed_in": "r²SCAN", "starting_structure": "a calculated one from the Open Quantum Materials Database"}, "ground_state": {"method": "r²SCAN", "program": "dft", "energy_above_hull_meV_per_atom": 49, "magnetic_order": "none"}, "notes_on_the_results": {"notes": ["The plasma frequency is 3.32 eV in the ab plane and 4.82 along c, with a root mean square of 3.89. On their own k-mesh, these sums have 0.28 states per eV and atom at the Fermi level.", "The resistivity times λ is 28.4 × 10⁻¹⁶ Ω m² in the ab plane and 17.1 along c, with a harmonic mean of 23.2.", "The remaining notes are on the crystal's structure and ground state.", "The crystal lies 49 meV per atom above another structure of this formula, one from OQMD in space group P4/nmm."]}, "run_times": {"this_property": ["r²SCAN single point with band energies, 3 runs (5 atoms, 400 k-points): from 14 s (bands at 320 k-points) to 36 s (bands at 180 k-points) on 4 vCPUs, summing to 75 s.", "BoltzTraP2, band interpolation and Boltzmann transport, 2 runs (5 atoms, 4 bands): 5 s (87 irreducible k-points) and 6 s (180 irreducible k-points) on 4 vCPUs (Intel Xeon).", "Together these used 5.7 vCPU-minutes."]}}